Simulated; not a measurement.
{"formula": "Mo2TeS3", "space_group": "P3m1", "property": "relaxed structure and formation energy", "method": {"name": "r²SCAN+rVV10", "program": "dft", "known_error": "On layered crystals in our tests, it missed measured formation enthalpies by 0.08 eV per atom and volumes by 1.9% on average. Its competing phases and elements may have used any of our builds. Put on one zero, their energies agreed within 0.13 meV per atom in nine of ten, but about one magnetic run in fifty ended in another state."}, "notes": ["A learned potential took the relaxation's first steps, and DFT finished it. No distortion of lower symmetry was looked for, except any that an order of spins or orbitals brings, so the crystal may be unstable against one.", "The values with spin–orbit coupling rest on a further run, with no atom moved. All the others leave it out.", "The hull is built from a list of measured and predicted phases of these elements, in the same method. Most of those were relaxed by a learned potential and then loosely by DFT, which in a few left the potential's cell as it was.", "In our tests the cohesive energies of 22 transition metals missed by 0.4 eV per atom on average, and a compound carries its elements' errors in proportion.", "A label such as Mo1 counts that element's sites, in the structure's order.", "The formation energy is relative to bcc Mo, trigonal Te and orthorhombic S₈."], "caution": "Some of these results are doubtful; see the notes after them.", "values": {"formation_energy_eV_per_atom": -0.765, "energy_above_hull_meV_per_atom": 55, "cohesive_energy_eV_per_atom": 4.72, "band_gap_eV": 0.27, "gap_is_direct": false, "least_direct_gap_eV": 0.89, "density_g_per_cm3": 5.84, "volume_Å3_per_atom": 19.7, "magnetic_order": "none", "formation_energy_with_spin_orbit_eV_per_atom": -0.761, "band_gap_with_spin_orbit_eV": 0.26, "least_direct_gap_with_spin_orbit_eV": 0.79, "dimensions_of_bonding": 2, "is_polar": true, "nearest_neighbours_Å": {"Mo–S": 2.4, "Mo–Te": 2.7}, "neighbours": {"Mo1": "6 S (3 at 2.42 and 3 at 2.43 Å) and 6 Mo at 3.26 Å [MoS₆ trigonal prism]", "Mo2": "3 S at 2.40 Å, 3 Te at 2.70 Å and 6 Mo at 3.26 Å [MoS₃Te₃ trigonal prism]", "Te": "3 Mo at 2.70 Å", "S1": "3 Mo at 2.40 Å", "S2": "3 Mo at 2.43 Å", "S3": "3 Mo at 2.42 Å"}, "lowest_mixture_of_other_formulas": [{"formula": "MoS2", "space_group": "P6_3/mmc", "share_of_atoms": 0.75, "formation_energy_eV_per_atom": -0.991, "structure_is_from": "the Materials Project"}, {"formula": "MoTe2", "space_group": "P6_3/mmc", "share_of_atoms": 0.25, "formation_energy_eV_per_atom": -0.306, "structure_is_from": "the Materials Project"}], "energy_above_that_mixture_meV_per_atom": 55}, "structure": {"cell": {"a": 3.259, "c": 12.854}, "sites": [["Mo", "1a", 0, 0, 0], ["Mo", "1b", "1/3", "2/3", 0.4737], ["Te", "1a", 0, 0, 0.624], ["S", "1a", 0, 0, 0.3572], ["S", "1b", "1/3", "2/3", 0.1192], ["S", "1b", "1/3", "2/3", 0.8811]], "relaxed_in": "r²SCAN+rVV10", "before_relaxation": {"source": "a calculated one from the Materials Project", "space_group": "P3m1", "cell": {"a": 3.278, "c": 13.679}, "sites": [["Mo", "1a", 0, 0, 0], ["Mo", "1b", "1/3", "2/3", 0.4868], ["Te", "1a", 0, 0, 0.6298], ["S", "1a", 0, 0, 0.3763], ["S", "1b", "1/3", "2/3", 0.1126], ["S", "1b", "1/3", "2/3", 0.8876]]}}, "notes_on_the_results": {"notes": ["With a gap as narrow as this crystal's, r²SCAN+rVV10 can put the wrong valley lowest, as it does in Ge.", "Through its 6 S, Mo1 shares edges with 6 Mo. Through its 3 Te and 3 S, Mo2 shares edges with 6 Mo.", "The strongest bonds, judged by their lengths, form layers, and the shortest contact between those is S–S at 3.59 Å.", "Learned potentials relaxed some other structures of this formula and put them higher, and DFT didn't calculate them, so one may still be lower.", "No moments survive from a start with parallel spins.", "The band gap is indirect, from Γ to K. The least direct gap lies at K.", "In r²SCAN+rVV10, a gap as narrow as this crystal's is often half the real one, or less."]}, "run_times": {"relaxation_and_ground_state": ["r²SCAN+rVV10 single point, 5 runs (6 atoms): from 7 s (144 k-points, light settings) to 17 s (576 k-points) on 4 vCPUs (AMD EPYC), summing to 58 s.", "r²SCAN+rVV10 relaxation, 2 runs (6 atoms, 225 k-points): 9 s (2 steps) and 18 s (8 steps) on 4 vCPUs (AMD EPYC).", "r²SCAN+rVV10 relaxation (6 atoms, 432 k-points, 2 steps): 6 s on 16 vCPUs (AMD EPYC).", "r²SCAN+rVV10 single point with band energies, 2 runs (6 atoms, 225 k-points): 8 s (bands at 8 k-points) and 24 s (bands at 156 k-points) on 4 vCPUs (AMD EPYC).", "r²SCAN+rVV10+SOC single point with band energies (6 atoms, 144 k-points, bands at 10 k-points): 19 s on 4 vCPUs (AMD EPYC).", "Together these used 11 vCPU-minutes."]}}